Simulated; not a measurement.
{"formula": "Ag2BiO3", "space_group": "Pnn2", "property": "refractive index and optical absorption", "method": {"name": "r²SCAN by independent particles, moved to HSE06's gap, without excitons, local fields, phonons or spin–orbit coupling", "program": "dft", "known_error": "In our tests on 54 crystals with direct gaps over 1.2 eV, it missed the refractive index measured below the gap by 3% on average, while Abbe numbers were about a quarter too high, and absorption near the edge was often only half the measured."}, "notes": ["If p, d or f levels of Bi form a band edge, spin–orbit coupling mixes them, which can brighten a weak or forbidden transition, though not one that parity forbids, and can shrink the spread between polarisations.", "The onsets share the error of HSE06's gap. In our tests on 80 compounds of Cu or Ag, HSE06 missed the measured gap by 0.35 eV on average, and was usually too narrow.", "Coordinates of k are in the reciprocal axes of the conventional cell.", "The remaining notes are on the crystal's structure and ground state.", "r²SCAN puts Cu's and Ag's filled d levels too high, so such a compound's gap is typically 0.8 to 1.5 eV too narrow, and can close."], "caution": "Some of these results are doubtful; see the notes after them.", "values": {"refractive_index_at_long_wavelengths": 2.73, "electronic_permittivity": 7.47, "refractive_index_at_589_nm": 2.98, "refractive_index_at_589_nm_by_polarisation": {"along a": 2.99, "along b": 2.7, "along c": 3.44}, "birefringence_at_long_wavelengths": 0.131, "birefringence_at_589_nm": 0.743, "abbe_number": null, "onset_of_direct_absorption_at_1_per_μm_eV": 1.64, "onset_above_band_gap_eV": 0.06, "onset_of_direct_absorption_at_10_per_μm_eV": 1.88, "direct_absorption_at_589_nm_per_μm": 30, "efficiency_of_an_ideal_solar_cell_0.5_μm_thick_by_direct_absorption_percent": 28.5}, "structure": {"cell": {"a": 6.041, "b": 6.302, "c": 9.594}, "sites": [["Ag", "4c", 0.0278, 0.2466, 0], ["Ag", "4c", 0.2467, 0.4989, 0.257], ["Bi", "2a", 0, 0, 0.3555], ["Bi", "2b", 0, 0.5, 0.646], ["O", "4c", 0.1086, 0.7862, 0.5076], ["O", "4c", 0.1738, 0.8156, 0.1969], ["O", "4c", 0.197, 0.6786, 0.8187]], "relaxed_in": "r²SCAN", "starting_structure": "a measured one from the Crystallography Open Database"}, "measured": ["The measured optical gap is about 1.25 eV, at an unstated temperature, by spectroscopic ellipsometry, on a polycrystal, taken here to be of the form with space group Pnn2 (Oudah et al., arXiv:2106.09075, 2021).", "A measured optical gap includes the effect of vibrations, which usually narrow it, by as much as 1 eV in the widest gaps. The exciton's binding lowers it too, and only some calculations include that. It can lie above a calculated one where the gap is indirect or forbidden, or where it is read from a Tauc plot, which depends on the kind of transition that is assumed."], "ground_state": {"method": "r²SCAN", "program": "dft", "energy_above_hull_meV_per_atom": 0, "magnetic_order": "none"}, "notes_on_the_results": {"notes": ["Every transition is moved up by 0.61 eV, which makes the least direct gap 1.58 eV, as in HSE06. That is also its band gap.", "The transition across r²SCAN's least direct gap, at the zone-boundary point k = (0.5, 0.5, 0.5), is weak: its Kane energy 2|p|²/m is 0.14 eV, as a mean over polarisations (0.42 along a, 0.00 along b and 0.00 along c). No transition at that point up to 3.0 eV higher has a mean Kane energy of 1 eV.", "Some polarisation reaches 1 per μm at 1.59 eV, and at 1.80 eV all of them do, a spread of 0.21 eV. By axis, it is first reached at 1.59 eV along a, 1.80 eV along b and 1.72 eV along c.", "Up to 9 eV, the mean ε₂, smoothed, has peaks of 8.2 at 2.1 eV and 6.0 at 5.2 eV.", "Light of 589 nm lies above the direct gap, so the index there is the real part of a complex one, which we haven't tested and which can change fast with the wavelength. The mean index doesn't rise from 656 nm to 486, where it is 3.92 and 2.63, so it has no Abbe number.", "Sunlight (AM1.5G) offers 26.0 mA/cm² above the band gap of 1.58 eV, of which a film 500 nm thick on a mirror, with no reflection at its front, absorbs 24.1. With only the radiative loss of a perfect absorber with that gap, a film's efficiency would be 28.5%.", "Spin–orbit coupling, which is left out, narrows the least direct gap by 0.06 eV, and may move the onsets by as much.", "The remaining notes are on the crystal's structure and ground state.", "The crystal's relaxation began in space group Pc with 24 atoms in the primitive cell, and ended within 0.03 Å of the higher symmetry of space group Pnn2."]}, "run_times": {"this_property": ["HSE06 single point with band energies (24 atoms, 54 k-points, bands at 9 k-points): 1.7 min on 32 vCPUs (AMD EPYC).", "r²SCAN single point with independent-particle optics (24 atoms, 60 k-points, 76 empty bands): 24 min on 4 vCPUs (AMD EPYC).", "r²SCAN single point with independent-particle optics (24 atoms, 60 k-points, 1 k-point for the optics, 32 empty bands): 50 s on 16 vCPUs (AMD EPYC).", "Together these used 2.7 vCPU-hours."]}}